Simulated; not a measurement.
{"formula": "CdAl2TeO6", "space_group": "C2/c", "property": "Bader charges", "method": {"name": "r²SCAN, with Bader's analysis of the density", "program": "our DFT code", "known_error": "In our tests on over 100 crystals, our DFT code's and VASP's mean charges of an element differed by 0.01 e in the median, and by about 0.3 e at most, in perchlorates, where our DFT code's match a calculation with all the electrons."}, "notes": ["Sites are numbered by element in the order of the structure's list, and are given only where an element's atoms differ by 0.05 e or more.", "A Bader charge is not an oxidation state: in a salt it's usually smaller, and in an alloy it also counts how the atoms share the space.", "Our own script averages the atoms' charges, and gives any maximum of the density on a bond between two like atoms of a non-metal or metalloid to those atoms.", "The values leave out spin–orbit coupling.", "The remaining notes are on the crystal's structure and ground state.", "The gap in r²SCAN is typically 20 to 30% too narrow, by our tests."], "values": {"mean_charges_e": {"Cd": 1.36, "Al": 2.57, "Te": 2.44, "O": -1.49}, "charges_of_unlike_sites_e": {"O1": -1.39, "O2": -1.43, "O3": -1.66}, "mean_basin_volumes_Å3": {"Cd": 14.1, "Al": 3.6, "Te": 15.5, "O": 15.0}}, "structure": {"cell": {"a": 10.198, "b": 9.066, "c": 5.71, "beta": 105.69}, "sites": [["Cd", "4e", 0, 0.0936, 0.25], ["Al", "8f", 0.2079, 0.4093, 0.2452], ["Te", "4e", 0, 0.7158, 0.25], ["O", "8f", 0.1086, 0.1256, 0.6648], ["O", "8f", 0.1186, 0.2523, 0.1006], ["O", "8f", 0.1757, 0.4547, 0.5204]], "relaxed_in": "r²SCAN", "starting_structure": "a calculated one from the Alexandria database"}, "ground_state": {"method": "r²SCAN", "program": "our DFT code", "energy_above_hull_meV_per_atom": 78, "magnetic_order": "none"}, "run_times": {"this_property": ["Our DFT code, r²SCAN single point with Bader charges (20 atoms, 180 k-points): 23 s on 16 vCPUs (Intel Xeon)."]}}